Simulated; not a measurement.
{"formula": "ZnSb2O4", "space_group": "P4_2/mbc", "property": "large polarons", "method": {"name": "r²SCAN, by Fröhlich's model and Feynman's solution of it, from the band masses, the Born charges and the vibrations at Γ", "program": "dft", "known_error": "In our tests on six simple semiconductors and halides, the electrons' coupling lay within 20% of the value that follows from measurements in five (listed by Devreese, arXiv:cond-mat/0004497) and was half of it in CuCl (whose measured phonon we took from memory), and holes, edges of d or f bands and compounds of Pb, Bi or Po weren't tested."}, "notes": ["Spin–orbit coupling is left out. Where an edge is made of the levels of Sb, other than s levels, it can change that carrier's mass severalfold, and the other values change with the mass.", "Masses are in electron masses, at the polar phonons' energy from each band edge, and α is the Fröhlich coupling. The model leaves out short-range forces, which can trap a carrier whatever its α.", "Here k is in the reciprocal vectors of the cell that is given.", "The remaining notes are on the crystal's structure and ground state.", "The gap in r²SCAN is typically 20 to 30% too narrow, by our tests."], "caution": "The crystal's structure or ground state is in some doubt; see the notes after the results.", "structure": {"cell": {"a": 8.559, "c": 5.949}, "sites": [["Zn", "4d", 0, 0.5, 0.25], ["Sb", "8h", 0.1633, 0.1782, 0], ["O", "8g", 0.1806, 0.6806, 0.25], ["O", "8h", 0.138, 0.4043, 0]], "relaxed_in": "r²SCAN", "starting_structure": "a measured one from the Crystallography Open Database"}, "values": {"electron_frohlich_coupling": 3.64, "electron_polaron_binding_meV": 188, "electron_polaron_mass_m_e": null, "hole_frohlich_coupling": null, "hole_polaron_binding_meV": null, "hole_polaron_mass_m_e": null, "mean_longitudinal_polar_phonon_meV": 50}, "ground_state": {"method": "r²SCAN", "program": "dft", "energy_above_hull_meV_per_atom": 0, "magnetic_order": "none"}, "notes_on_the_results": {"notes": ["ε∞ is 4.50 and ε₀ is 10.8, and 1/ε∞ − 1/ε₀, as a mean over directions, is 0.130. The longitudinal polar modes that screen most lie between 12 and 89 meV. One mean stands for them only roughly.", "Electrons, at Γ: the conductivity mass is 1.4, and α uses ⟨√m⟩² = 2.5. Summed over the polar modes, α is 3.64, and with a mean phonon of 49 meV the length √(ħ/2mω) is 5.6 Å. The polaron is bound by 188 meV, and its mass is 6.4. With the band's anisotropy, the coupling adds to the polaron's mass, to first order, as α = 6.52 would in a round band. By direction and band, the masses run from about 0.39 to 17 or more, so one mass stands for them only roughly. The polaron's mass counts as no value, since at so strong a coupling it rises steeply with any error in α, and the carrier may trap itself.", "Holes, at a point near k = (0.32, 0.32, 0): the conductivity mass is 1.9, and α uses ⟨√m⟩² = 2.7. Summed over the polar modes, α is 3.73, and with a mean phonon of 50 meV the length √(ħ/2mω) is 5.4 Å. The polaron is bound by 195 meV, and its mass is 7.3. With the band's anisotropy, the coupling adds to the polaron's mass, to first order, as α = 5.77 would in a round band. By direction and band, the masses run from about 0.85 to 17 or more, so one mass stands for them only roughly. The polaron's mass is unsure, since at so strong a coupling it rises steeply with any error in α, and the carrier may trap itself. None of these numbers for the holes counts as a value, since in some directions their band turns back short of the energy at which its mass is fitted, so that the fitted masses jump from one direction to the next.", "Each band within 0.12 eV of an edge is calculated out to 0.4 Å⁻¹ from it, and interpolated smoothly between the calculated directions. The conductivity mass is from the carriers' mean squared speed in those bands, by Boltzmann's weights. Their kT is set to two fifths of the phonons' energy, so that a parabolic band's current would be carried at that energy.", "For the coupling and the range of masses, a band is taken as a parabola in each direction, which understates α and the polaron's mass where it flattens further out. Where it doesn't reach the phonons' energy, the parabola is fitted where it comes nearest to that, and is rough. In the coupling, a split-off band counts by its Boltzmann factor at 300 K, or is left out if it's over 0.04 eV away and flat in some direction. A polaron's mass is the conductivity mass times the factor that Feynman's whole solution gives for the ellipsoid that best fits its band.", "The remaining notes are on the crystal's structure and ground state.", "Learned potentials relaxed some other structures of this formula and put them higher, and DFT didn't calculate them, so one may still be lower."]}, "run_times": {"this_property": ["r²SCAN DFPT Γ-point phonons, permittivity and Born charges with their ground state (28 atoms, 24 k-points, further k-points of its own for the field's response): 74 s on 16 vCPUs (AMD EPYC).", "r²SCAN single point with band energies, 2 runs (28 atoms, 24 k-points): 16 s (bands at 49 k-points) and 23 s (bands at 91 k-points) on 16 vCPUs (AMD EPYC).", "Together these used 30 vCPU-minutes."]}}